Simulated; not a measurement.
{"formula": "C5H6AgClN2O4", "space_group": "P-1", "property": "lattice thermal conductivity", "of": {"temperature_K": 300}, "method": {"name": "the phonons' Boltzmann equation with three-phonon, four-phonon and isotope scattering, and wave-like tunnelling between branches, on forces from r²SCAN+rVV10", "program": "The DFT code, phono3py 4.13 and FourPhonon 1.3, with our own scripts for the force constants", "known_error": "In our tests near 300 K, some in PBEsol, crystals that were too anharmonic for this method or had imaginary modes came out at 0.3 to 4 times the measured value."}, "notes": ["An element's sites are numbered in the order in which the structure lists them.", "Wavevectors q are in the reciprocal axes of the conventional cell.", "The remaining notes are on the crystal's structure and ground state.", "r²SCAN+rVV10 puts Cu's and Ag's filled d levels too high, so such a compound's gap is typically 0.6 to 1.1 eV too narrow, and can close."], "caution": "Some of these results are doubtful; see the notes after them.", "values": {"conductivity_W_per_m_K": null}, "structure": {"cell": {"a": 4.991, "b": 8.864, "c": 9.461, "alpha": 93.17, "beta": 97.54, "gamma": 100.96}, "sites": [["Ag", "1a", 0, 0, 0], ["Ag", "1h", 0.5, 0.5, 0.5], ["C", "2i", 0.0312, 0.1967, 0.3619], ["C", "2i", 0.0272, 0.3895, 0.1942], ["C", "2i", 0.1155, 0.2567, 0.2377], ["C", "2i", 0.1439, 0.5467, 0.7275], ["C", "2i", 0.1398, 0.7321, 0.5659], ["O", "2i", 0.1664, 0.7992, 0.1898], ["O", "2i", 0.3991, 0.056, 0.8424], ["O", "2i", 0.4267, 0.2395, 0.6691], ["O", "2i", 0.4832, 0.6763, 0.084], ["N", "2i", 0.2306, 0.6064, 0.6098], ["N", "2i", 0.274, 0.1843, 0.1565], ["H", "2i", 0.0967, 0.0949, 0.4009], ["H", "2i", 0.0925, 0.4423, 0.1006], ["H", "2i", 0.2147, 0.4438, 0.759], ["H", "2i", 0.2071, 0.7751, 0.4688], ["H", "2i", 0.3776, 0.2522, 0.0896], ["H", "2i", 0.397, 0.1205, 0.2098], ["Cl", "2i", 0.4557, 0.7942, 0.1911]], "relaxed_in": "r²SCAN+rVV10", "starting_structure": "a measured one from the Crystallography Open Database"}, "ground_state": {"method": "r²SCAN+rVV10", "program": "dft", "energy_above_hull_meV_per_atom": 631, "magnetic_order": "none"}, "notes_on_the_results": {"notes": ["The conductivity isn't settled, since at 300 K the calculated widths of its phonons are on average 43.1% of their frequencies, counting none as over 100%, and we trust this perturbation theory only up to 8%. Without four-phonon scattering, whose calculated rates are unsure once they are so high, the mean width would be 9.2%. The fitted force constants give no imaginary phonon.", "Much of the heat would pass by tunnelling between modes, which this method overestimates in a crystal of weakly bound layers, chains or molecules. The solution itself came to 2.30 W/(m K), as a mean over directions. That and the figures below may be far off, and count as no values. In our tests, crystals that were too anharmonic mostly came out at 0.4 to 0.9 times their measured conductivities, but CuI at 4 times. The force constants were fitted to the forces in 142 randomly displaced supercells, with Born charges found by perturbation theory with r²SCAN.", "By direction, the solution came to 1.90 W/(m K) along a, 2.77 along b and 2.72 along c, and its principal values are 0.85, 2.60 and 3.43. The lowest lies 37° from the normal to b and c. The lowest isn't settled, since much of it is tunnelling between modes, which this method overestimates across weakly bound layers or chains. The middle principal value, 2.60, may be too high, since 96% of it is tunnelling between modes, which this method overestimates across weakly bound chains or molecules.", "The heat capacity is 1.73 MJ/(m³ K). In displacements as large as classical thermal motion's, the cubic forces are 13% of the harmonic ones. The strongest bonds set that figure, which says little of a loosely held atom. Over all the modes, most of which carry little heat, the phonons' widths are on average 43.1% of their frequencies, and would be 9.2% without four-phonon scattering. Four-phonon collisions make 54% of the scattering of those that carry the heat.", "Half of the heat is carried by phonons below 81 cm⁻¹, and nine tenths below 232, in a spectrum that reaches 3510 and whose widest gap runs from 1657 to 3178. Half is carried by free paths of over 0.50 nm, in modes that hold 2.1% of the heat capacity. Half is carried by phonons that are faster than 1.5 km/s, and half by those that live longer than 0.42 ps. These medians follow whichever modes still carry the heat, so more scattering can raise them.", "By frequency, in steps of 50 cm⁻¹ from zero, the shares of the heat are 46, 5, 13, 14, 15, 1, 1, 1, 0 and 0%, with 5% above 500. By branch, counted from the lowest at each wavevector, the first 6 carry 23, 13, 5, 2, 1 and 1%, and the other 108 together 54%.", "These are the 8 modes with the largest shares of the heat on this mesh of 105 wavevectors, each with its number of equivalent wavevectors, its frequency, speed and lifetime, and their joint share: branch 1 at q = (1/7, −1/5, 0), ×2, 13 cm⁻¹, 2.3 km/s, 3.0 ps, 8.6%; branch 1 at q = (1/7, 0, 0), ×2, 17 cm⁻¹, 1.7 km/s, 2.1 ps, 3.6%; branch 2 at q = (0, 1/5, 0), ×2, 15 cm⁻¹, 2.4 km/s, 1.3 ps, 3.1%; branch 2 at q = (1/7, 0, 0), ×2, 21 cm⁻¹, 1.9 km/s, 1.3 ps, 2.9%; branch 1 at q = (0, 1/5, 0), ×2, 13 cm⁻¹, 1.8 km/s, 2.0 ps, 2.8%; branch 1 at q = (1/7, 1/5, 0), ×2, 13 cm⁻¹, 1.2 km/s, 3.5 ps, 2.2%; branch 3 at q = (1/7, 0, 0), ×2, 30 cm⁻¹, 2.9 km/s, 0.43 ps, 2.1%; branch 2 at q = (1/7, 1/5, 1/3), ×2, 25 cm⁻¹, 2.1 km/s, 0.98 ps, 1.9%. The modes nearest Γ also stand for the longer waves that the mesh misses, so their shares, and those of the lowest frequencies, depend on the mesh. The four-phonon rates are sampled at random, so the lifetime and share of a mode that is scattered mostly that way can be far off.", "It would be 6% higher without four-phonon scattering, the same with one isotope of each element, and the same by relaxation times. Tunnelling between modes gives 97% of it, or 2.2 W/(m K), which is left out of the shares of the heat above. In grains of 100 nm, whose walls scatter every phonon, it is 2.29 W/(m K), or 100% as much. That includes 2.2 W/(m K) of tunnelling, which was calculated again with the walls' scattering added to the modes' widths. Of the heat in those grains, tunnelling aside, half is carried below 97 cm⁻¹ and nine tenths below 232, and the lowest three branches carry 41%. Tunnelling isn't calculated again for the mean values without four-phonon scattering and with one isotope of each element, but is held at 2.2 W/(m K).", "By the fitted force constants, the lowest optical mode at Γ is 35 cm⁻¹, with 53% of its kinetic energy on Ag (27% on Ag2 and 26% on Ag1), 25% on O (15% on O1) and 11% on C; and the lowest mode of the waves that double the cell, at q = (0, 1/2, 1/2), is 16 cm⁻¹, with 62% of its kinetic energy on Ag (43% on Ag2 and 19% on Ag1), 14% on O and 10% on C. Under 40 cm⁻¹ the fit can be off by tens of cm⁻¹, and can hide a weak instability. A mode can be low because its atoms are heavy, so these shares needn't show which atom is held most loosely.", "At 300 K its phonons are strongly damped. Heat then also shifts their frequencies, which is left out, and can change the value by a third or more. The widths and the four-phonon share may be too high, and the conductivity too low, since the crystal has stiff bonds, with phonons up to 3510 cm⁻¹, and where such bonds swing, as in a molecular ion, this method can overstate four-phonon scattering. Hydrogen's zero-point motion is large, and its effect on the force constants is left out. In our test, r²SCAN gave LiH 1.5 times its measured conductivity, and NaH 3 times a pressed pellet's.", "In its harmonic spectrum, by frozen waves, a mode at Γ or on the zone's boundary is too soft, beside the calculation's noise, to be sure of its frequency or that it's real."]}, "run_times": {"this_property": ["Drawing of randomly displaced supercells: 8 s on 4 vCPUs (AMD EPYC).", "r²SCAN+rVV10 single point, 146 runs: from 6 s (114 atoms, 3 k-points) to 53 s (190 atoms, 3 k-points) on 16 vCPUs, summing to 50 min.", "r²SCAN DFPT permittivity and Born charges with their ground state (38 atoms, 30 k-points, further k-points of its own for the field's response): 25 s on 16 vCPUs (Intel Xeon).", "phono3py and FourPhonon, phonon Boltzmann transport with three-phonon scattering and randomly sampled four-phonon processes, after a fit of force constants to given forces (38 atoms, 105 three-phonon q-points): 41 min on 32 vCPUs (AMD EPYC).", "Together these used 35 vCPU-hours."]}}